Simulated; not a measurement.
{"step": "Ru(Me-amd)2(CO)2* → Ru(Me-amd)(CO)2* + Me-amd*", "covered_by": "Si*, 30 in the cell, or 17.7 a nm²", "abbreviations": {"Me-amd": "N,N'-dimethylacetamidinate, C4H9N2"}, "face": "Ru(10-15)", "about": "Part of a network of reactions for the thermal atomic layer deposition of Ru on itself. The slab was cut from the crystal at rev-vdW-DF2's lattice (a = 2.711, c = 4.276 Å), and is 7.2 Å thick, with its lowest 50% of atoms held. It has narrow (0001) terraces, between steps of both close-packed sorts. In rev-vdW-DF2's tests of this slab with Cl, CO and an adatom, a finer k-mesh than the energies' moved an energy of adsorption by up to 0.01 eV (0.6%), a wider cell (where the site was the same) by 0.01 eV (0.6%), and more held layers by 0.13 eV (7.0%), where the percentages are of those energies' mean size.", "method": "Plane-wave PAW DFT in our DFT code. rev-vdW-DF2 made the structures and vibrations, from starts that learned potentials proposed, and r²SCAN+rVV10, optB88-vdW and RPBE are single points on those structures. optB88-vdW is close kin to rev-vdW-DF2, so their agreement shows little. RPBE has no dispersion, so it binds large fragments too weakly, to the slab and to each other. A star marks what is adsorbed. Energies are electronic, with no zero-point energy unless they say so. PET-MAD ran with D3 dispersion. The slab is Ru100, with its lowest 50 atoms held, in a cell of 1.69 nm² by 27.5 Å, with a dipole correction. Its k-mesh is 2×2 shifted for structures and 2×2 shifted for energies, which are extrapolated from a Gaussian smearing of 0.2 eV. Each energy had a search for lower electronic states. rev-vdW-DF2's also tested for a magnet, and the other methods have spin only where it found one. In a bond or a structure the slab's atoms are marked (s) and the layer's (l), and z is from the slab's highest atom under the layer alone. Atoms count as bonded within 1.22 times the sum of their covalent radii plus 0.1 Å, and hollows of different stacking aren't told apart. Wavenumbers are with the slab held still, so by the reduced mass the stretch of a bond to one of its atoms is too low, by up to about half where that atom is much the lighter. The layer is held still too, so the stretch of a heavy atom's bond to one of its light atoms can be several times too low. The layer serves as the surface. Its atoms stay near their places in the lowest arrangement found in which all touch the slab, and none of the slab's moves by over about 1.8 Å. Each energy is taken against that layer alone. Whatever the equation names is added to the whole layer. Whether such a layer would form, or last at a process's temperature, isn't tested here. Each reactant and product is at its lowest found, in a cell of its own with the whole layer. But Ru(Me-amd)2(CO)2* was sought by landing the free molecule, so a lower form may lie behind a barrier. A path may pass through such a form, and the values still count from the given one.", "the_layer_alone_in_rev-vdW-DF2": {"copies_by_their_bonds": {"Si to 5 Ru": 10, "Si to 3 Ru": 10, "Si to 2 Ru": 5, "Si to 1 Ru": 4, "no bond to the slab": 1}, "contacts_of_bonding_length_between_copies": {"Si–Si": 57}}, "search": "The learned potential PET-MAD began 32 scans, and refined the lowest. DFT tried 2 of its lowest paths, and a lower one may exist. Moves between sites are taken to be faster than the step.", "known_errors": ["Against 15 barriers of small molecules on Ru, Rh, Ir and NiAl, derived from measurements (three are those of functionals that match molecular beams, one of them RPBE), the mean absolute error was 0.41 eV (46% of the mean size) in rev-vdW-DF2, 0.50 (55%) in r²SCAN+rVV10, 0.35 (39%) in optB88-vdW and 0.16 (18%) in RPBE. On average rev-vdW-DF2 put the 7 from the gas 0.56 eV (77%) too low, the 5 splittings on the surface 0.29 eV (31%) too low and the 3 recombinations 0.28 eV (22%) too high. In rev-vdW-DF2, 29 differences between them of over 0.2 eV (0.87 on average) were 58% off, and 86% had the right sign. So rev-vdW-DF2 missed our pass mark (0.2 eV and 25%, with differences under 50% off and 85% right in sign). RPBE met it. Trends between faces are barely tested. No measured case had a halogen, a precursor or a large ligand, or was on Mo or a silicide.", "In all 26 whole reactions that were checked against tabulated enthalpies (of metal halides, carbonyls and RuO₄), all four methods put the way from the gaseous precursor to the film too far uphill, by a mean 1.6 to 1.9 eV a molecule (47% to 57% of the mean size). Their spread doesn't show this error, and how it's shared among the steps is unknown.", "That check is of clean faces. Among spectators only two values were checked, water's binding among O on Ru and CO's barrier to burning among O on Rh (with 0.44 of a layer, against the measured 0.5), and the mean absolute error was 0.18 eV (20% of the mean size) in rev-vdW-DF2, 0.33 (37%) in r²SCAN+rVV10, 0.18 (21%) in optB88-vdW and 0.27 (30%) in RPBE. These are too few for a pass.", "A lower arrangement may exist. A fragment that is no step's reactant has seldom had such a start.", "Of 161 random states and tops on covered faces, a search twice as long from another seed found one lower by over 0.1 eV for 29 (18%), by 1.12 eV at most, and only a higher one for 25. It found one for 1 of the 2 that had none.", "In 14 random cases with no spin in the narrower cells, VASP's r²SCAN+rVV10 gave the saddles' heights over their two ends within 0.008 eV of this program's on average (1.0% of their mean size), and 0.04 eV at worst."], "outcome": "The top is a saddle that was converged on DFT's forces, with a negative curvature along its mode. DFT relaxations from its two sides gave the structures before and after it. Those could stop at 0.05 eV/Å, so either may be a shelf and no true minimum. It's the highest point of a path of several stages, not all of which DFT followed. The reactants are still whole on both sides of this saddle, so it only changes how they're bound. A further search went on from there towards the products, and its top lies 0.38 eV lower in rev-vdW-DF2.", "top_above_the_reactants_eV": {"covered": {"rev-vdW-DF2": 0.31, "r²SCAN+rVV10": 0.19, "optB88-vdW": 0.34, "RPBE": 0.48, "range": "0.29 eV, 88% of their mean size (0.15 eV without RPBE)"}, "clean": {"rev-vdW-DF2": 0.14, "r²SCAN+rVV10": 0.12, "optB88-vdW": 0.08, "RPBE": 0.04}}, "top_above_the_free_molecule_eV": {"covered": {"rev-vdW-DF2": -2.09, "r²SCAN+rVV10": -2.77, "optB88-vdW": -2.24, "RPBE": 0.35, "range": "3.12 eV, 168% of their mean size (0.68 eV without RPBE)", "signs": "differ, but only by RPBE's"}, "clean": {"rev-vdW-DF2": -5.53, "r²SCAN+rVV10": -6.32, "optB88-vdW": -5.47, "RPBE": -1.84}}, "top_above_the_products_eV": {"clean": {"rev-vdW-DF2": 1.69, "r²SCAN+rVV10": 1.75, "optB88-vdW": 1.64, "RPBE": 2.12}}, "reaction_energy_eV": {"clean": {"rev-vdW-DF2": -1.55, "r²SCAN+rVV10": -1.64, "optB88-vdW": -1.56, "RPBE": -2.07}}, "rise_of_the_top_from_the_clean_face_eV": {"rev-vdW-DF2": 3.44, "r²SCAN+rVV10": 3.55, "optB88-vdW": 3.23, "RPBE": 2.19, "range": "1.36 eV, 44% of their mean size (0.32 eV without RPBE)", "signs": "agree"}, "rates": {"about": "By transition-state theory, at kT/h over the highest in free energy of the top and the two sides, with no tunnelling, diffusion or count of equivalent paths. Where two fragments meet, a constant is per site, and is to be multiplied by both coverages. The adsorbate's atoms vibrate harmonically on a rigid slab, with imaginary modes and those under 50 cm⁻¹ raised to that, which understates the entropy of what is loosely bound. They leave out the layer's own vibrations and the entropy of its arrangements.", "°C": [200, 300, 400], "forward": {"rev-vdW-DF2_zero_point_change_to_the_top_eV": -0.01, "rev-vdW-DF2_prefactor_over_the_top_at_300_°C_per_s": "7.0e+11", "log10_rate_constant_per_s": {"rev-vdW-DF2": [8.7, 9.2, 9.6], "r²SCAN+rVV10": [9.9, 10.3, 10.5], "optB88-vdW": [8.3, 8.9, 9.4], "RPBE": [6.8, 7.7, 8.3], "range": [3.1, 2.6, 2.2], "range_without_RPBE": [1.6, 1.4, 1.1]}}, "from_the_gas": {"about": "Of an ideal gas that is trapped at every collision, and then either leaves or takes this step, on 15 sites a nm².", "collisions_per_site_and_s_at_10_Pa": [4500.0, 4100.0, 3700.0], "log10_chance_per_collision": {"rev-vdW-DF2": [0.0, 0.0, 0.0], "r²SCAN+rVV10": [0.0, 0.0, 0.0], "optB88-vdW": [0.0, 0.0, 0.0], "RPBE": [-15.3, -14.5, -13.8], "range": [15.3, 14.5, 13.8], "range_without_RPBE": [0.0, 0.0, 0.0]}}}, "in_rev-vdW-DF2": {"apart": {"Ru(Me-amd)2(CO)2*": "Ru to 1 Si; N to 1 Si", "Ru(Me-amd)(CO)2*": "Ru to 1 Ru and 3 Si; N to 1 Si", "Me-amd*": "N to 1 Si (×2)"}, "along_the_path": {"before": {"eV_against_the_top_on_the_structures_mesh": -0.08, "parting_Ru1–N27_Å": 2.2, "bonded": "Ru to 1 Si; N to 1 Si (×2)"}, "top": {"eV_against_the_top_on_the_structures_mesh": 0.0, "parting_Ru1–N27_Å": 2.18, "bonded": "Ru to 1 Si; N to 1 Si (×2)"}, "after": {"eV_against_the_top_on_the_structures_mesh": -0.65, "parting_Ru1–N27_Å": 2.31, "bonded": "Ru to 2 Si; N to 1 Si (×3)"}}, "at_the_top": {"bonds_to_the_slab_Å": {"Ru1–Si(l)": [2.53], "N12–Si(l)": [1.86], "N21–Si(l)": [1.82]}, "own_bonds_Å": {"Ru1–N6": 2.11, "C2–N6": 1.46, "N6–C7": 1.3, "C7–C8": 1.49, "C7–N12": 1.4, "N12–C13": 1.47, "C17–N21": 1.47, "N21–C22": 1.37, "C22–C23": 1.5, "Ru1–N27": 2.18, "C22–N27": 1.32, "N27–C28": 1.47, "Ru1–C32": 1.92, "C32–O33": 1.16, "Ru1–C34": 1.83, "C34–O35": 1.16}, "bader_charge_e": -0.82, "bader_charges_e": {"Ru1": 0.81, "C2": 0.32, "N6": -1.13, "C7": 0.99, "C8": 0.01, "N12": -1.37, "C13": 0.31, "C17": 0.31, "N21": -1.41, "C22": 1.01, "C23": 0.0, "N27": -1.1, "C28": 0.31, "C32": 0.92, "O33": -1.12, "C34": 0.93, "O35": -1.12}, "work_function_eV": {"the_layer_alone": 4.99, "with_it": 3.7}, "wavenumbers_cm-1": "72i 39 44 62 68 73 95 99 110 111 118 128 130 139 146 155 169 183 220 226 233 243 247 254 259 270 276 291 329 355 387 397 402 420 450 482 496 502 513 534 548 555 557 622 637 805 823 933 961 991 997 1021 1024 1078 1079 1082 1089 1105 1112 1120 1135 1142 1148 1288 1332 1344 1353 1380 1384 1396 1408 1408 1409 1411 1417 1426 1429 1430 1437 1440 1449 1450 1464 1515 1606 1929 1977 2907 2912 2913 2920 2926 2934 2978 2980 2980 2985 2992 2996 3009 3011 3020 3023 3054 3078", "structure_Å": "Ru1 0.00 0.00 3.99; C2 2.63 -1.75 4.38; H3 2.82 -1.44 5.42; H4 3.13 -1.04 3.71; H5 3.07 -2.75 4.21; N6 1.20 -1.73 4.13; C7 0.42 -2.76 4.26; C8 0.79 -4.11 4.77; H9 0.43 -4.24 5.80; H10 1.87 -4.28 4.76; H11 0.31 -4.89 4.15; N12 -0.91 -2.47 3.95; C13 -1.93 -3.04 4.84; H14 -2.90 -2.59 4.59; H15 -1.70 -2.80 5.89; H16 -2.04 -4.13 4.73; C17 -4.61 0.10 4.30; H18 -5.47 0.67 3.91; H19 -4.54 0.22 5.39; H20 -4.79 -0.96 4.08; N21 -3.34 0.49 3.66; C22 -2.67 1.59 4.13; C23 -3.46 2.65 4.85; H24 -3.10 2.78 5.88; H25 -4.53 2.43 4.86; H26 -3.34 3.62 4.34; N27 -1.36 1.70 3.98; C28 -0.74 2.96 4.40; H29 -0.48 2.92 5.48; H30 -1.38 3.84 4.23; H31 0.18 3.12 3.83; C32 -0.49 -0.15 5.84; O33 -0.76 -0.15 6.96; C34 1.43 1.07 4.36; O35 2.36 1.66 4.73; Si(l) 0.20 0.10 1.47; Si(l) -1.44 -2.12 2.21; Si(l) -2.93 -0.34 2.09"}}, "notes": ["Ru(Me-amd)2(CO)2* is bound differently on the clean face (Ru to 2 Ru; N to 1 Ru (×3); C to 1 Ru (×3); N to 2 Ru; O to 1 Ru), so the two faces' values are of unlike states.", "Some of the clean face's values are from a cell of another width.", "The two faces' tops are bound in unlike ways, so their difference includes a change of path."], "doubts": ["Some of these results are doubtful; see the notes after them."], "notes_on_the_results": {"doubts": ["In rev-vdW-DF2 1 of 4 starts of Ru(Me-amd)2(CO)2* on the clean face didn't stay as they were. The lowest of those became Ru(Me-amd)(CO)2* + Me-amd*, 0.19 eV below the given state, which may be short-lived.", "Ru(Me-amd)(CO)2* moves distant atoms of the slab or the layer by up to 0.41 Å, so its energy may include a change of the face itself.", "Me-amd* moves an atom of the slab or the layer by 0.94 Å, so it doesn't simply lie on the face as that was cut.", "The top moves an atom of the slab or the layer by 1.36 Å, so it doesn't simply lie on the face as that was cut.", "The layer itself may not last. In rev-vdW-DF2 a structure of it in which a copy rose out of contact with the slab lay 0.25 eV lower, and was set aside."]}, "run_times": ["a search for a fragment's layers with the learned potential PET-MAD (140 atoms): 3,524 s on 16 vCPUs (Intel Xeon).", "anneals by molecular dynamics, and relaxations with a learned potential, and not DFT (130 atoms): 120 s on one shared H100.", "relaxations with a learned potential, and not DFT (130 atoms): 1 s on one shared H100.", "rev-vdW-DF2 relaxation of a slab in our DFT code, 8 runs (130 atoms): 176 to 364 s each on 16 vCPUs (AMD EPYC, Intel Xeon).", "rev-vdW-DF2 single point on a slab in our DFT code, with a search for lower electronic states, 4 runs (130 to 165 atoms): 201 to 2,383 s each on 16 vCPUs (AMD EPYC, Intel Xeon).", "a search for a fragment's poses with the learned potential PET-MAD (165 atoms): 3,275 s on 16 vCPUs (Intel Xeon).", "a search for a step's saddles with the learned potential PET-MAD, 2 runs (165 atoms): 1,712 to 4,160 s each on 16 vCPUs (AMD EPYC).", "rev-vdW-DF2 search for a saddle and its ends in our DFT code, with the learned potential PET-MAD choosing the steps, 2 runs (165 atoms): 4,277 to 12,976 s each on 16 vCPUs (AMD EPYC, Intel Xeon).", "r²SCAN+rVV10 single point on a slab in our DFT code, with a search for lower electronic states, 2 runs (130 to 165 atoms): 467 to 590 s each on 16 vCPUs (AMD EPYC, Intel Xeon).", "optB88-vdW single point on a slab in our DFT code, with a search for lower electronic states, 2 runs (130 to 165 atoms): 102 to 171 s each on 16 vCPUs (AMD EPYC, Intel Xeon).", "RPBE single point on a slab in our DFT code, with a search for lower electronic states, 2 runs (130 to 165 atoms): 47 to 205 s each on 16 vCPUs (AMD EPYC, Intel Xeon).", "rev-vdW-DF2 force constants of an adsorbate by finite differences in our DFT code, 6 runs (165 atoms): 1,671 to 5,262 s each on 16 vCPUs (AMD EPYC, Intel Xeon)."]}